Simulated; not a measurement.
{"step": "SiClCH3* → SiCH3* + Cl*", "face": "IrSi(011)", "about": "Part of a network of reactions for the thermal atomic layer deposition of IrSi on itself. The slab was cut from the crystal at rev-vdW-DF2's lattice (a = 5.556, b = 3.295, c = 6.265 Å), and is 7.4 Å thick, with its lowest 50% of atoms held and Si outermost. In rev-vdW-DF2 it had the lowest surface energy, by only 1 to 3%, of 38 endings of 9 low-index faces that aren't polar, each in its smallest cell, at chemical potentials midway between those of the film's equilibria with its two neighbouring solids. In rev-vdW-DF2's tests of this slab with Cl, CO and an adatom, a finer k-mesh than the energies' moved an energy of adsorption by up to 0.03 eV (1.6%), and more held layers by 0.07 eV (4.1%), where the percentages are of those energies' mean size.", "method": "Plane-wave PAW DFT in our DFT code. rev-vdW-DF2 made the structures and vibrations, from starts that learned potentials proposed, and r²SCAN+rVV10, optB88-vdW and RPBE are single points on those structures. optB88-vdW is close kin to rev-vdW-DF2, so their agreement shows little, and RPBE has no dispersion, so it binds large fragments too weakly. A star marks what is adsorbed. Each fragment is alone in its cell on a clean face, where a film that grows is crowded and rough. Energies are electronic, with no zero-point energy unless they say so. The slab is Ir48Si48, with its lowest 48 atoms held, in a cell of 1.57 nm² by 25 Å, with a dipole correction. Its k-mesh is 2×2 shifted for structures and 2×2 shifted for energies, which are extrapolated from a Gaussian smearing of 0.2 eV. Each energy had a search for lower electronic states. rev-vdW-DF2's also tested for a magnet, and the other methods have spin only where it found one. Wavenumbers are with the slab held still, so by the reduced mass the stretch of a bond to one of its atoms is too low, by up to about half where that atom is much the lighter. Reactants and products are each at their lowest found, and apart, from runs that aren't among those timed here. Atoms count as bonded within 1.22 times the sum of their covalent radii plus 0.1 Å, and hollows of different stacking aren't told apart.", "search": "The learned potential PET-MAD began 18 scans and 40 guesses with the bonds half made, and refined the lowest, which it also tried at 24 other places. Another learned potential climbed from 32 copies of the lowest tops. DFT tried 4 of the lowest paths, and a lower one may exist. Moves between sites and conformers are taken to be faster than the step. One calculator jumped between all these structures, which is the likely cause of any warning on its trajectory's energy.", "known_errors": ["Against 15 barriers of small molecules on Ru, Rh, Ir and NiAl, derived from measurements (three are those of functionals that match molecular beams, one of them RPBE), the mean absolute error was 0.41 eV (46% of the mean size) in rev-vdW-DF2, 0.50 (55%) in r²SCAN+rVV10, 0.35 (39%) in optB88-vdW and 0.16 (18%) in RPBE. On average rev-vdW-DF2 put the 7 from the gas 0.56 eV (77%) too low, the 5 splittings on the surface 0.29 eV (31%) too low and the 3 recombinations 0.28 eV (22%) too high. In rev-vdW-DF2, 29 differences between them of over 0.2 eV (0.87 on average) were 58% off, and 86% had the right sign. So rev-vdW-DF2 missed our pass mark (0.2 eV and 25%, with differences under 50% off and 85% right in sign). RPBE met it. Trends between faces are barely tested. No measured case had a halogen, a precursor or a large ligand, or was on Mo or a silicide.", "A random 162 steps were searched again on PET-MAD alone, about three times as hard and from another seed. In rev-vdW-DF2 its top was over 0.1 eV lower (about 14% of a typical barrier) in 24, and that much higher in 11. Only 10 of the lower ones were converged saddles that lead to the products, and those were at most 0.5 eV lower.", "As a test of the program alone, VASP made r²SCAN+rVV10 single points on the same structures for 1099 steps of smaller fragments without spin. Its barriers differed from our DFT code's by a mean 0.004 eV (0.6% of their mean size), and by at most 0.03."], "outcome": "The top is a saddle that was converged on DFT's forces, with a negative curvature along its mode. DFT relaxations from its two sides gave the structures before and after it. Those could stop at 0.05 eV/Å, so either may be a shelf and no true minimum.", "top_above_the_reactants_eV": {"rev-vdW-DF2": 0.3, "r²SCAN+rVV10": 0.28, "optB88-vdW": 0.32, "RPBE": 0.24, "range": "0.08 eV, 28% of their mean size (0.04 eV without RPBE)"}, "reaction_energy_eV": {"rev-vdW-DF2": 0.02, "r²SCAN+rVV10": -0.02, "optB88-vdW": 0.05, "RPBE": -0.2, "range": "0.25 eV, of values near zero (0.07 eV without RPBE)", "signs": "differ, but only by RPBE's"}, "rates": {"about": "By transition-state theory, at kT/h over the highest in free energy of the top and the two sides, with no tunnelling, diffusion or count of equivalent paths. Where two fragments meet, a constant is per site, and is to be multiplied by both coverages. The adsorbate's atoms vibrate harmonically on a rigid slab, with imaginary modes and those under 50 cm⁻¹ raised to that, which understates the entropy of what is loosely bound.", "°C": [200, 300, 400], "forward": {"rev-vdW-DF2_zero_point_change_to_the_top_eV": -0.02, "rev-vdW-DF2_prefactor_over_the_top_at_300_°C_per_s": "9.8e+12", "log10_rate_constant_per_s": {"rev-vdW-DF2": [10.0, 10.6, 11.0], "r²SCAN+rVV10": [10.2, 10.7, 11.1], "optB88-vdW": [9.8, 10.4, 10.8], "RPBE": [10.7, 11.1, 11.4], "range": [0.9, 0.7, 0.6], "range_without_RPBE": [0.4, 0.3, 0.3]}}, "backward": {"rev-vdW-DF2_zero_point_change_to_the_top_eV": -0.01, "rev-vdW-DF2_prefactor_over_the_top_at_300_°C_per_s": "2.9e+12", "log10_rate_constant_per_s": {"rev-vdW-DF2": [9.6, 10.1, 10.4], "r²SCAN+rVV10": [9.4, 9.9, 10.3], "optB88-vdW": [9.7, 10.2, 10.5], "RPBE": [7.9, 8.7, 9.3], "range": [1.8, 1.5, 1.2], "range_without_RPBE": [0.3, 0.3, 0.2]}}}, "in_rev-vdW-DF2": {"apart": {"SiClCH3*": "Si to 2 Ir; Cl to 1 Si", "SiCH3*": "Si to 3 Ir and 2 Si", "Cl*": "Cl to 1 Si"}, "along_the_path": {"before": {"eV_against_the_top_on_the_structures_mesh": -0.3, "parting_Si5–Cl6_Å": 2.28, "bonded": "Si to 2 Ir; Cl to 1 Si"}, "top": {"eV_against_the_top_on_the_structures_mesh": 0.0, "parting_Si5–Cl6_Å": 3.44, "bonded": "Si to 2 Ir and 1 Si; Cl to 1 Si"}, "after": {"eV_against_the_top_on_the_structures_mesh": -0.36, "parting_Si5–Cl6_Å": 4.08, "bonded": "Si to 3 Ir and 2 Si; Cl to 1 Si"}}, "at_the_top": {"bonds_to_the_slab_Å": {"Si5–Ir(s)": [2.26, 2.32], "Si5–Si(s)": [2.91], "Cl6–Si(s)": [2.12]}, "own_bonds_Å": {"C1–H2": 1.1, "C1–H3": 1.1, "C1–H4": 1.1, "C1–Si5": 1.86}, "bader_charge_e": 0.46, "bader_charges_e": {"C1": -0.76, "H2": 0.06, "H3": 0.06, "H4": 0.06, "Si5": 1.8, "Cl6": -0.74}, "work_function_eV": {"clean": 4.95, "with_it": 4.7}, "d_band_centre_of_the_bonded_atoms_when_clean_eV": -2.11, "largest_move_of_a_slab_atom_Å": 0.22, "wavenumbers_cm-1": "102i 70 82 97 107 121 280 302 311 716 732 748 1212 1379 1380 2942 3029 3039", "structure_Å": "C1 0.00 0.00 2.81; H2 0.96 -0.42 3.14; H3 -0.81 -0.38 3.46; H4 0.03 1.10 2.89; Si5 -0.34 -0.49 1.05; Cl6 0.05 -3.66 2.31; Si(s) -0.18 0.71 -1.60; Ir(s) 0.47 -1.54 -0.78; Ir(s) -2.13 -0.49 -0.42; Si(s) 0.22 -3.80 0.20"}}, "run_times": ["a search for a fragment's poses with the learned potential PET-MAD (102 atoms): 425 s on 16 vCPUs (AMD EPYC).", "a search for a step's saddles with the learned potential PET-MAD (102 atoms): 1,082 s on 16 vCPUs (Intel Xeon).", "rev-vdW-DF2 search for a saddle and its ends in our DFT code, with the learned potential PET-MAD choosing the steps, 2 runs (102 atoms): 1,388 to 1,470 s each on 16 vCPUs (Intel Xeon).", "rev-vdW-DF2 relaxation of a slab in our DFT code (96 atoms): 55 s on 16 vCPUs (AMD EPYC).", "rev-vdW-DF2 single point on a slab in our DFT code, with a search for lower electronic states, 3 runs (96 to 102 atoms): 29 to 304 s each on 16 vCPUs (AMD EPYC).", "r²SCAN+rVV10 single point on a slab in our DFT code, with a search for lower electronic states, 2 runs (96 to 102 atoms): 116 to 149 s each on 16 vCPUs (AMD EPYC).", "optB88-vdW single point on a slab in our DFT code, with a search for lower electronic states, 2 runs (96 to 102 atoms): 31 to 41 s each on 16 vCPUs (AMD EPYC).", "RPBE single point on a slab in our DFT code, with a search for lower electronic states, 2 runs (96 to 102 atoms): 21 to 30 s each on 16 vCPUs (AMD EPYC).", "searches for saddles and their ends with a learned potential, and not DFT (102 atoms): 9 s on one shared H100.", "rev-vdW-DF2 force constants of an adsorbate by finite differences in our DFT code (102 atoms): 2,573 s on 16 vCPUs (Intel Xeon)."]}